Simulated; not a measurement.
{"series": "C54 TiSi2(001) | about 15 O atoms per nm² | another conductor", "what_changes": "that conductor, and with it the match of the lattices", "about": "These values are gathered from the members' own records, and the series may have further members that aren't given here. A pair of members is compared in the methods that have both. The methods disagree on it if two put it in opposite orders, each by more than any stated margin, and it's otherwise too close to tell if one is within that margin. Signs are counted likewise. A percentage is null where the mean size is within the margin. Agreement between methods doesn't show that they're right.", "quantities": [{"quantity": "the specific resistance at 300 K, in fΩ m²", "methods_and_checks": ["Landauer transmission at zero bias between perfect leads, by plane-wave DFT, with every method on one structure. The value is 1/G − (1/G₁ + 1/G₂)/2, where G₁ and G₂ are the ballistic conductances of the two leads alone. A join with foreign atoms is in the lowest form that was found with the conductors' faces free to rearrange, and not as a process would leave it. Leads of one conductor are aligned or twinned, so their clean join has no ordinary grain boundary and little or no resistance, whereas two conductors' has its own. Its values can differ twofold between nearly tied forms, or between repeats. This method missed its lab check. On sharp joins of 27 pairs of elemental metals, the main method differed from the resistances measured in cold, mostly sputtered multilayers by a factor of 1.8 on average, with 16 too high, and several off by over threefold. A magnet counted by a quarter of the sum of its two spins' resistances. Without the 4 pairs that mix most in those samples the mean factor was 1.6. Where two pairs' measurements differ by over 75%, it ordered them rightly 83% of the time. Through a layer of h-BN it was many orders of magnitude under the one measurement, whose transferred sheet may not have been in clean contact. We found no usable measurement for a conducting liner, a residue or a compound's join."], "members": [{"member": "C54 TiSi2(001)", "note": "It has 15.3 per nm². From the bottom up, the repeat's layers of atoms around the O are 6 Si + 3 Ti / 6 Si + 3 Ti / 2 O + 2 Si + 2 Ti / 5 O + 2 Si / 2 O + 2 Si + 1 Ti / 6 Si + 3 Ti / 6 Si + 3 Ti, with 2.1, 2.1, 1.0, 1.4, 2.0 and 2.2 Å between their mean heights. The plane there that the fewest bonds between the leads' atoms cross has 7% as many as in the lower crystal, counting a bond as fading from 2.62 to 2.93 Å. Other forms, in r²SCAN: 14.1 (0.04 J/m² higher, and with moments of up to 0.3 μB) and 15 (0.06 J/m² higher, and with moments of up to 0.4 μB).", "r²SCAN": 9.63, "PBEsol": 8.76, "LAK": 10.3}, {"member": "Mo(110)", "note": "It has 15.4 per nm². 4:11 cells of TiSi2:Mo, with their closest rows 13° apart and strains of up to 2.0%. From the bottom up, the repeat's layers of atoms around the O are 8 Si + 4 Ti / 8 Si + 4 Ti / 12 O + 6 Ti + 3 Si (over 2.0 Å) / 9 Si + 3 Mo, with 2.2, 2.7 and 3.1 Å between their mean heights. The plane there that the fewest bonds between the leads' atoms cross has 6% as many as in the lower crystal, counting a bond as fading from 2.8 to 3.12 Å. Other forms, in r²SCAN: 8.61 (0.01 J/m² higher, and with moments of up to 0.3 μB) and 6.29 (0.02 J/m² higher).", "r²SCAN": 7.96, "PBEsol": 6.98, "LAK": 8.7}], "agreement": {"margin": 0.02, "all methods": {"on_each_member's_sign": {"agree": 2, "disagree": 0}, "on_each_pair's_order": {"agree": 1, "disagree": 0}}, "PBEsol against r²SCAN": {"on_each_member's_sign": {"agree": 2, "disagree": 0}, "on_each_pair's_order": {"agree": 1, "disagree": 0}, "mean_difference": -0.925, "mean_absolute_difference_as_percent_of_the_mean_size": 10.5, "mean_absolute_difference_in_changes_between_members_as_percent_of_their_mean_size": 6.6}, "LAK against r²SCAN": {"on_each_member's_sign": {"agree": 2, "disagree": 0}, "on_each_pair's_order": {"agree": 1, "disagree": 0}, "mean_difference": 0.705, "mean_absolute_difference_as_percent_of_the_mean_size": 8.0, "mean_absolute_difference_in_changes_between_members_as_percent_of_their_mean_size": 4.2}}}, {"quantity": "the least work of separation that was found, with the foreign atoms free to take either face, in J/m²", "methods_and_checks": ["Plane-wave DFT, at 0 K, with the other methods as single points. A join with foreign atoms is in the lowest form that was found with the conductors' faces free to rearrange, and not as a process would leave it. Leads of one conductor are aligned or twinned, so their clean join has no ordinary grain boundary and little or no resistance, whereas two conductors' has its own. Its values can differ twofold between nearly tied forms, or between repeats. The work of separation is the least that was found for a cut at the join, with the foreign atoms free to take any place on either face, so a fast crack may need more. The leads' atoms only relax after each such move, though that can rebuild a face. None comes from or goes to the bulk on parting, so the faces keep any vacancies of the join. Works of adhesion missed our lab check, on 12 similar pairs, nearly all with Cu. Clean cells at 0 K differed from the measurements, most of which were made hot, by 99% of their size on average (10 too high)."], "members": [{"member": "C54 TiSi2(001)", "note": "It has 15.3 per nm². From the bottom up, the repeat's layers of atoms around the O are 6 Si + 3 Ti / 6 Si + 3 Ti / 2 O + 2 Si + 2 Ti / 5 O + 2 Si / 2 O + 2 Si + 1 Ti / 6 Si + 3 Ti / 6 Si + 3 Ti, with 2.1, 2.1, 1.0, 1.4, 2.0 and 2.2 Å between their mean heights. The plane there that the fewest bonds between the leads' atoms cross has 7% as many as in the lower crystal, counting a bond as fading from 2.62 to 2.93 Å. On parting, 5 Si of the leads moved by over 1 Å (up to 1.5), and the work includes whatever that rebuilding gains.", "r²SCAN": 1.03, "PBEsol": 1.19, "RPBE": 0.5}, {"member": "Mo(110)", "note": "It has 15.4 per nm². 4:11 cells of TiSi2:Mo, with their closest rows 13° apart and strains of up to 2.0%. From the bottom up, the repeat's layers of atoms around the O are 8 Si + 4 Ti / 8 Si + 4 Ti / 12 O + 6 Ti + 3 Si (over 2.0 Å) / 9 Si + 3 Mo, with 2.2, 2.7 and 3.1 Å between their mean heights. The plane there that the fewest bonds between the leads' atoms cross has 6% as many as in the lower crystal, counting a bond as fading from 2.8 to 3.12 Å. On parting, 2 Ti + 1 Si of the leads moved by over 1 Å (up to 2.1), and the work includes whatever that rebuilding gains.", "r²SCAN": 0.82, "PBEsol": 0.81, "RPBE": 0.35}], "agreement": {"margin": 0.05, "all methods": {"on_each_member's_sign": {"agree": 2, "disagree": 0}, "on_each_pair's_order": {"agree": 1, "disagree": 0}}, "PBEsol against r²SCAN": {"on_each_member's_sign": {"agree": 2, "disagree": 0}, "on_each_pair's_order": {"agree": 1, "disagree": 0}, "mean_difference": 0.075, "mean_absolute_difference_as_percent_of_the_mean_size": 9.2, "mean_absolute_difference_in_changes_between_members_as_percent_of_their_mean_size": 81.0}, "RPBE against r²SCAN": {"on_each_member's_sign": {"agree": 2, "disagree": 0}, "on_each_pair's_order": {"agree": 1, "disagree": 0}, "mean_difference": -0.5, "mean_absolute_difference_as_percent_of_the_mean_size": 54.1, "mean_absolute_difference_in_changes_between_members_as_percent_of_their_mean_size": 28.6}}}]}